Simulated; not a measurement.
{"formula": "GeAs", "space_group": "C2/m", "property": "phonon spectrum", "method": {"name": "harmonic phonons by finite displacements in r²SCAN+rVV10", "program": "The DFT code for the forces and phonopy 4.13 for the interpolation, with our own scripts for the force constants and sums", "known_error": "In our tests of r²SCAN on insulators without moments, the highest optical frequency at Γ, without any longitudinal shift, was typically 1.3% from the measured one (91 crystals) and the entropy at 298 K 1.2% (62), with nine in ten within about 6 and 4%, but one soft polar mode was 30% too low."}, "notes": ["The force constants are from frozen waves at 6 distinct wavevectors, on a superlattice that is at least 7 Å across.", "The LO–TO splitting is from Born charges and ε∞ found by perturbation theory with r²SCAN.", "The sums over the modes are given whether or not the crystal survives to each temperature, and leave out anharmonicity and thermal expansion.", "An instability between the calculated wavevectors could be missed, as could a weak one to a uniform strain.", "The Debye temperature is that of a Debye spectrum with the same mean frequency, and can lie far from the usual one, which rests on the sound waves.", "The dispersion's lines are in the reciprocal axes of the conventional cell, and run from Γ up to the wave that doubles the primitive cell. A point with * is interpolated, which is least sure for the lowest branches, and can make a real mode imaginary. At ζ = 0 the longitudinal modes have their shift for that direction. On a superlattice under 10 Å across, a low mode with * can be off by half or more, as one was in our test of HfVGe.", "Wavevectors q are in the reciprocal axes of the conventional cell."], "caution": "Some of these results are doubtful; see the notes after them.", "structure": {"cell": {"a": 15.964, "b": 3.783, "c": 9.617, "beta": 102.86}, "sites": [["Ge", "4i", 0.0678, 0, 0.0901], ["Ge", "4i", 0.2576, 0, 0.7117], ["Ge", "4i", 0.3713, 0, 0.578], ["As", "4i", 0.034, 0, 0.3301], ["As", "4i", 0.3426, 0, 0.3171], ["As", "4i", 0.3433, 0, 0.9561]], "relaxed_in": "r²SCAN+rVV10", "starting_structure": "a calculated one from the Materials Project"}, "values": {"has_imaginary_modes": false, "highest_frequency_cm-1": 310, "optical_frequencies_at_gamma_cm-1": [55, 57, 60, 75, 77, 77, 88, 93, 95, 106, 129, 139, 147, 168, 176, 200, 221, 227, 241, 243, 248, 251, 256, 257, 257, 261, 270, 274, 275, 277, 286, 302, 310], "frequencies_at_zone_boundary_cm-1": {"q = (0, 0, 1/2)": [20, 30, 32, 46, 61, 62, 77, 83, 83, 86, 88, 93, 103, 129, 134, 149, 163, 181, 201, 223, 224, 241, 242, 249, 250, 257, 258, 263, 265, 271, 273, 273, 277, 289, 304, 305], "q = (1, 0, 0)": [25, 32, 43, 54, 63, 69, 74, 74, 85, 86, 87, 92, 103, 127, 130, 149, 164, 179, 201, 221, 224, 242, 242, 248, 251, 255, 258, 261, 264, 269, 274, 274, 277, 289, 302, 305], "q = (1, 0, 1/2)": [30, 34, 37, 61, 63, 66, 74, 76, 81, 89, 91, 96, 106, 123, 141, 143, 162, 175, 199, 224, 228, 241, 242, 248, 251, 256, 256, 258, 261, 270, 272, 276, 277, 286, 299, 309], "q = (1/2, 1/2, 0)": [66, 70, 72, 73, 87, 91, 94, 98, 106, 114, 120, 124, 130, 144, 145, 168, 172, 185, 200, 218, 221, 234, 236, 239, 242, 242, 244, 255, 258, 258, 262, 263, 268, 277, 297, 298], "q = (1/2, 1/2, 1/2)": [68, 73, 76, 78, 86, 90, 91, 101, 107, 111, 120, 127, 131, 140, 141, 167, 169, 185, 199, 220, 221, 234, 236, 239, 242, 243, 243, 255, 257, 258, 263, 263, 267, 277, 296, 297]}, "dispersion_cm-1": {"(ζ, 0, 0)": {"ζ = 0": [0, 0, 0, 55, 57, 60, 75, 77, 77, 88, 93, 95, 106, 130, 139, 147, 168, 176, 201, 221, 227, 241, 243, 248, 251, 256, 257, 257, 262, 271, 274, 275, 277, 286, 302, 310], "ζ = 1/2*": [16, 28, 35, 44, 58, 64, 75, 79, 81, 88, 89, 92, 105, 129, 135, 148, 166, 178, 201, 221, 225, 241, 243, 248, 251, 256, 258, 259, 264, 271, 272, 275, 277, 287, 302, 308], "ζ = 1": [25, 32, 43, 54, 63, 69, 74, 74, 85, 86, 87, 92, 103, 127, 130, 149, 164, 179, 201, 221, 224, 242, 242, 248, 251, 255, 258, 261, 264, 269, 274, 274, 277, 289, 302, 305]}, "(0, ζ, 0)": {"ζ = 0": [0, 0, 0, 55, 57, 60, 75, 77, 77, 88, 93, 95, 106, 129, 139, 147, 167, 176, 200, 221, 227, 241, 243, 249, 251, 257, 257, 261, 264, 270, 274, 275, 277, 286, 302, 310], "ζ = 1/2*": [68, 71, 72, 77, 80, 86, 97, 100, 107, 112, 122, 122, 130, 144, 144, 169, 171, 185, 200, 219, 221, 235, 235, 239, 242, 243, 244, 256, 257, 258, 263, 264, 267, 277, 298, 298], "ζ = 1": [25, 32, 43, 54, 63, 69, 74, 74, 85, 86, 87, 92, 103, 127, 130, 149, 164, 179, 201, 221, 224, 242, 242, 248, 251, 255, 258, 261, 264, 269, 274, 274, 277, 289, 302, 305]}, "(0, 0, ζ)": {"ζ = 0": [0, 0, 0, 55, 57, 60, 75, 77, 77, 88, 93, 95, 106, 130, 140, 147, 167, 176, 202, 221, 228, 241, 243, 248, 251, 256, 257, 257, 263, 270, 274, 276, 277, 286, 302, 310], "ζ = 1/4*": [14, 18, 37, 42, 54, 63, 77, 78, 80, 87, 93, 94, 104, 129, 137, 148, 165, 179, 201, 222, 226, 241, 243, 249, 251, 256, 258, 260, 264, 270, 273, 275, 277, 287, 302, 308], "ζ = 1/2": [20, 30, 32, 46, 61, 62, 77, 83, 83, 86, 88, 93, 103, 129, 134, 149, 163, 181, 201, 223, 224, 241, 242, 249, 250, 257, 258, 263, 265, 271, 273, 273, 277, 289, 304, 305]}}, "density_of_states": {"bin_width_cm-1": 20, "percent_of_modes": [0, 2, 4, 9, 10, 6, 8, 4, 6, 3, 3, 6, 17, 14, 5, 2]}, "mean_frequency_cm-1": 179, "mean_frequency_by_element_cm-1": {"Ge": 191, "As": 167}, "debye_temperature_of_the_mean_frequency_K": 343, "widest_gap_cm-1": 13, "branch_groups": [{"branches": 18, "range_cm-1": [0, 185], "kinetic_energy_percent": {"As": 58, "Ge": 42}}, {"branches": 1, "range_cm-1": [194, 203], "kinetic_energy_percent": {"As": 75, "Ge": 25}}, {"branches": 2, "range_cm-1": [216, 228], "kinetic_energy_percent": {"As": 63, "Ge": 37}}, {"branches": 13, "range_cm-1": [234, 289], "kinetic_energy_percent": {"Ge": 61, "As": 39}}, {"branches": 2, "range_cm-1": [296, 310], "kinetic_energy_percent": {"Ge": 82, "As": 18}}], "zero_point_energy_meV_per_atom": 33.3, "vibrational_free_energy_meV_per_atom": {"50 K": 33, "100 K": 29, "200 K": 10, "298 K": -20, "600 K": -153, "1000 K": -388}, "vibrational_entropy_J_per_K_mol_atoms": {"50 K": 4.0, "100 K": 11.5, "200 K": 24.3, "298 K": 33.2, "600 K": 50.0, "1000 K": 62.6}, "isochoric_heat_capacity_J_per_K_mol_atoms": {"50 K": 7.0, "100 K": 14.8, "200 K": 21.3, "298 K": 23.2, "600 K": 24.5, "1000 K": 24.8}, "isochoric_specific_heat_at_298_K_J_per_g_K": 0.314, "mean_on_site_force_constant_N_per_m": {"Ge": 189, "As": 148}, "rms_displacement_along_one_axis_at_298_K_Å": {"Ge": 0.105, "As": 0.107}, "rms_displacement_along_one_axis_at_0_K_Å": {"Ge": 0.042, "As": 0.043}, "rms_displacement_by_axis_at_298_K_Å": {"Ge": {"a": 0.121, "b": 0.092, "c": 0.108}, "As": {"a": 0.118, "b": 0.097, "c": 0.11}}}, "measured": ["Measured: highest zone-centre phonon 308 cm⁻¹ (single crystal, polarized Raman)."], "ground_state": {"method": "r²SCAN+rVV10", "program": "dft", "energy_above_hull_meV_per_atom": 0, "magnetic_order": "none"}, "notes_on_the_results": {"notes": ["The optical frequencies at Γ are without the shift of the longitudinal modes, which takes none above the highest.", "The zone's boundary is listed only where a wave doubles the cell. The softest mode there has 58% of its kinetic energy on As and 42% on Ge.", "The displacements are rough, since they rest on long waves that slide layers, chains or molecules past one another.", "The remaining notes are on the crystal's structure and ground state.", "At its size, the gap in r²SCAN+rVV10 is typically 20 to 40% too narrow, by our tests, and can be under half the real one."]}, "run_times": {"this_property": ["r²SCAN+rVV10 single point, 97 runs: from 12 s (12 atoms, 192 k-points) to 1.7 min (24 atoms, 96 k-points) on 16 vCPUs (AMD EPYC), summing to 81 min.", "r²SCAN DFPT permittivity and Born charges with their ground state (12 atoms, 144 k-points, further k-points of its own for the field's response): 1.8 min on 16 vCPUs (AMD EPYC).", "phonopy, phonon spectrum and thermal properties from given force constants (12 atoms): 4 s on 4 vCPUs (AMD EPYC).", "phonopy, phonon density of states from given force constants (12 atoms): 3 s on 4 vCPUs (AMD EPYC).", "phonopy, phonon dispersion from given force constants (12 atoms): 2 s on 4 vCPUs (AMD EPYC).", "Together these used 22 vCPU-hours."]}}